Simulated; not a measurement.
{"formula": "SrCa8Bi6", "space_group": "R-3", "property": "spin–orbit splittings at the band edges", "method": {"name": "r²SCAN with spin–orbit coupling", "program": "dft", "known_error": "In our tests on 11 semiconductors with no atom heavier than tellurium, r²SCAN's split-off energies were typically 5% under the measured ones (in Carrier and Wei, arXiv:cond-mat/0403409), while its gaps are usually too narrow, and its spin splittings have had only one test against measurement (Sakano et al., arXiv:1205.3005)."}, "notes": ["The bands, and so the gap, were made self-consistent with spin–orbit coupling, with no atom moved.", "The crystal has an inversion, which with time reversal keeps every level twofold, so no band's spins are split.", "Coordinates of k are in the reciprocal axes of the conventional cell.", "The remaining notes are on the crystal's structure and ground state.", "Without spin–orbit coupling, the gap in r²SCAN+rVV10 of a compound of Pb, Bi or Po can be far wider than the real one, as it is in PbTe and Bi₂Te₃.", "With spin–orbit coupling a gap in r²SCAN+rVV10 is usually too narrow, so it needn't be nearer the real one than the gap without."], "values": {"r²SCAN_gap_without_the_coupling_eV": 1.27, "r²SCAN_gap_with_the_coupling_eV": 0.99, "valence_top_at": "Γ", "conduction_bottom_at": "zone-boundary point k = (0, 0.5, 1)", "valence_spin_splitting_meV": 0, "valence_spin_splitting_coefficient_α_eV_Å": 0, "conduction_spin_splitting_meV": 0, "conduction_spin_splitting_coefficient_α_eV_Å": 0}, "structure": {"cell": {"a": 8.983, "c": 23.158}, "sites": [["Sr", "3a", 0, 0, 0], ["Ca", "6c", 0, 0, 0.3331], ["Ca", "18f", 0.0012, 0.3319, 0.1153], ["Bi", "18f", 0.0009, 0.3382, 0.9248]], "relaxed_in": "r²SCAN+rVV10", "starting_structure": "a calculated one from the Open Quantum Materials Database"}, "ground_state": {"method": "r²SCAN+rVV10", "program": "dft", "energy_above_hull_meV_per_atom": 22, "magnetic_order": "none"}, "notes_on_the_results": {"notes": ["Without the coupling, neither edge is a threefold level that lies clear of the other bands, so no split-off energy is given."]}, "run_times": {"this_property": ["r²SCAN single point (15 atoms, 16 k-points): 9 s on 4 vCPUs (AMD EPYC).", "r²SCAN single point (15 atoms, 98 k-points): 12 s on 16 vCPUs (AMD EPYC).", "r²SCAN single point with band energies, 2 runs (15 atoms, 16 k-points): 10 s (bands at 26 k-points) and 11 s (bands at 34 k-points) on 16 vCPUs (AMD EPYC).", "r²SCAN+SOC single point with band energies (15 atoms, 16 k-points, with a search for the band edges over many further k-points): 39 s on 16 vCPUs (AMD EPYC).", "Together these used 20 vCPU-minutes."]}}